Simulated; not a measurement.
{"formula": "Ni15ZnGe4", "space_group": "P4/mmm", "property": "Bader charges", "method": {"name": "r²SCAN, with Bader's analysis of the density", "program": "our DFT code", "known_error": "In our tests on over 100 crystals, our DFT code's and VASP's mean charges of an element differed by 0.01 e in the median, and by about 0.3 e at most, in perchlorates, where our DFT code's match a calculation with all the electrons."}, "notes": ["A Bader charge is not an oxidation state: in a salt it's usually smaller, and in an alloy it also counts how the atoms share the space.", "Our own script averages the atoms' charges, and gives any maximum of the density on a bond between two like atoms of a non-metal or metalloid to those atoms.", "Electrons between the atoms, as in an electride, count as an atom's unless the density has a maximum there.", "The remaining notes are on the crystal's structure and ground state.", "r²SCAN can give a metal moments that are too large, or that the real one lacks, and can choose the wrong order."], "caution": "The crystal's structure or ground state is in some doubt; see the notes after the results.", "structure": {"cell": {"a": 3.533, "c": 17.677}, "sites": [["Ni", "1a", 0, 0, 0], ["Ni", "2e", 0, 0.5, 0.5], ["Ni", "2g", 0, 0, 0.2013], ["Ni", "2g", 0, 0, 0.4003], ["Ni", "4i", 0, 0.5, 0.1005], ["Ni", "4i", 0, 0.5, 0.3001], ["Zn", "1c", 0.5, 0.5, 0], ["Ge", "2h", 0.5, 0.5, 0.1982], ["Ge", "2h", 0.5, 0.5, 0.3998]], "relaxed_in": "r²SCAN", "starting_structure": "a calculated one from the Alexandria database"}, "values": {"mean_charges_e": {"Ni": -0.08, "Zn": 0.32, "Ge": 0.22}, "mean_basin_volumes_Å3": {"Ni": 10.7, "Zn": 10.4, "Ge": 12.3}}, "ground_state": {"method": "r²SCAN", "program": "our DFT code", "energy_above_hull_meV_per_atom": 5, "magnetic_order": "ferromagnetic", "kind_of_order_is_decided_in_this_method": false}, "notes_on_the_results": {"notes": ["The remaining notes are on the crystal's structure and ground state.", "The magnetic order is undecided, since the lowest states are too close to rank with confidence."]}, "run_times": {"this_property": ["Our DFT code, r²SCAN single point with Bader charges (20 atoms, 968 k-points, spin-polarised): 8.0 min on 16 vCPUs (Intel Xeon)."]}}